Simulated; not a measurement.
{"formula": "LaAu6In2", "space_group": "Immm", "property": "electric field gradients and quadrupole couplings", "method": {"name": "r²SCAN", "program": "dft", "known_error": "These runs use's own PAW data, which differ from the ground state's."}, "notes": ["The gradients are for atoms at rest. Vzz is the tensor's principal value of largest size. A coupling is the size of eQVzz/h, for the isotope's tabulated quadrupole moment Q (Stone, IAEA, INDC(NDS)-0833, 2021). A site's number counts its element's sites in the structure's order.", "Spin–orbit coupling is left out, which can move the gradients at and beside Au and In. In our tests it moved some heavy elements' by next to nothing, and Bi's in Bi₂Se₃ by over half."], "caution": "Some of these results are doubtful; see the notes after them.", "values": {"sites": {"La": {"Vzz_1e21_V_per_m2": 4.82, "asymmetry": 0.15, "isotope": "139La", "quadrupole_coupling_size_MHz": 24.0, "highest_NQR_line_MHz": 5.13}, "Au1": {"Vzz_1e21_V_per_m2": 30.0, "asymmetry": 0.3, "Vzz_axis": "along a", "isotope": "197Au", "quadrupole_coupling_size_MHz": 396, "highest_NQR_line_MHz": 201}, "Au2": {"Vzz_1e21_V_per_m2": -17.0, "asymmetry": 0.97, "isotope": "197Au", "quadrupole_coupling_size_MHz": 225, "highest_NQR_line_MHz": 129}, "In": {"Vzz_1e21_V_per_m2": -10.2, "asymmetry": 0.8, "isotope": "115In", "quadrupole_coupling_size_MHz": 191, "highest_NQR_line_MHz": 30.1}}}, "structure": {"cell": {"a": 3.755, "b": 7.833, "c": 13.531}, "sites": [["La", "2a", 0, 0, 0], ["Au", "4h", 0, 0.175, 0.5], ["Au", "8l", 0, 0.3227, 0.3195], ["In", "4j", 0.5, 0, 0.3597]], "relaxed_in": "r²SCAN", "starting_structure": "a calculated one from the Alexandria database"}, "ground_state": {"method": "r²SCAN", "program": "dft", "energy_above_hull_meV_per_atom": 109, "magnetic_order": "none"}, "notes_on_the_results": {"notes": ["By Löwdin's projections in the DFT code, Au1's d orbitals hold 9.64 electrons, and dxy + dx²−y² − (dxz + dyz)/2 − dz² is −0.02, with z along the axis of Vzz; Au2's d orbitals hold 9.71 electrons, and dxy + dx²−y² − (dxz + dyz)/2 − dz² is +0.05, with z along the axis of Vzz. These counts move charge from anions to cations, so they compare only between sites with like neighbours, and to about 0.03 electron. A positive imbalance makes Vzz more positive, but uneven p orbitals, which aren't counted, often outweigh it.", "The gradient at Au1 and Au2 is less sure than the known error says. Those of linear gold(I) were 11 to 38% too small, and those of square-planar gold(III) up to 1.9 mm/s off, most of all where the measured one is near zero.", "At La and In, a coarser mesh of k-points may change the gradient by up to a quarter, or by 0.04 × 10²¹ V/m² where it is small.", "Where the asymmetry is near 1, Vzz's sign and axis say little."]}, "run_times": {"this_property": ["r²SCAN single point with electric field gradients (9 atoms, 2,160 k-points): 55 s on 16 vCPUs (Intel Xeon).", "r²SCAN single point with electric field gradients on a coarser k-mesh as a check (9 atoms, 1,080 k-points): 1.8 min on 4 vCPUs (Intel Xeon).", "r²SCAN single point (9 atoms, 540 k-points): 69 s on 4 vCPUs (Intel Xeon).", "Together these used 26 vCPU-minutes."]}}